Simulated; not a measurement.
{"material": "amorphous SiO₂/largely crystalline HfO₂ with an oxide layer of 50% Sc and 50% W", "family": "dipole layers between amorphous silica and largely crystalline hafnia", "design": {"dopant": "W", "codopant": "Sc", "share": 50}, "added_cations_1e14_per_cm2": {"Sc": 3.63, "W": 3.63}, "method": "Learned potentials made this structure. NEP89 quenched the two films, and PET-MAD relaxed them, and then, with every mass set to 25 u, melted the middle of the stack at 5000 K, held it at 3200 K for 4.5 ps, cooled it to 1400 K in 9 ps and then to 100 K, and relaxed it. r²SCAN at 500 eV (PAW, Γ point, dipole correction) then relaxed it for up to 12 steps, towards 0.12 eV/Å. Atoms tagged 0 stayed where the potentials put them, and those tagged 2 moved as one body. The undoped stacks' and crystalline oxides' values were calculated beforehand in the DFT code, with the same PAW files. A threshold shift is the vacuum step of a blank, which is the same stack with a layer of HfO₂, less this stack's.", "check_against_measurements": "This method missed its check: for six elements, differences between mean shifts were 0.32 V off, where 0.25 was allowed and predicting no change gives 0.44. That supports a large change's direction, and not its size. The other quantities are unchecked. Measured with Sc alone, in other stacks: −0.05 V for a whole film of its oxide, with fixed charge taken out (Adachi et al., ECS Transactions 11(4), 157, 2007). No measured shift was compared for W.", "limits": "There is no silicon channel, gate metal or fixed charge, and the layer was put at the interface by hand. The potentials have no explicit long-range electrostatics. PET-MAD's energies favour large dipoles more than r²SCAN's do, so it probably exaggerates differences between layers. The slab's free faces can set its gap. The melt's height is fixed by an assumed volume for each oxide, which the added thickness mostly repeats.", "note": "This is one small glass. Its step scatters from glass to glass by 0.6 to 1.2 V, depending on the layer, so only the mean of many is a prediction. A state's shares are as the DFT code divides it among the atoms, and another division would give other shares.", "zero_of_the_shifts": "The blank only adds HfO₂ to HfO₂, which should shift nothing, yet its vacuum step lies 0.26 ± 0.05 V from that of the stack with no layer, for an unknown cause. So the zero of these shifts is unsure by about that much, and those from the blank were mostly more negative than the measured ones. This layer's mean shift is negative from the blank and positive from the stack with no layer, so the calculation doesn't show which way it moves a threshold.", "threshold_shift_of_all_cells_V": {"mean": -0.121, "standard_error": 0.074, "cells": 128, "mean_from_the_stack_with_no_layer": 0.144}, "r2SCAN": {"vacuum_step_hafnia_less_silica_eV": -1.376, "slab_gap_eV": 3.125, "highest_filled_state_shares": {"Si": 0.04, "O": 0.96, "Hf": 0.0, "Sc": 0.0, "W": 0.0}, "lowest_empty_state_shares": {"Si": 0.0, "O": 0.39, "Hf": 0.06, "Sc": 0.01, "W": 0.54}, "threshold_shift_V": -0.403, "largest_force_left_eV_per_angstrom": 0.101, "dopants": {"Sc": {"effective_coordination_number": 4.49, "oxygen_bond_angstrom": 2.071, "share_of_its_oxygens_on_Si": 0.33, "share_of_its_oxygens_on_Hf": 0.56}, "W": {"effective_coordination_number": 4.74, "oxygen_bond_angstrom": 1.842, "share_of_its_oxygens_on_Si": 0.05, "share_of_its_oxygens_on_Hf": 0.79}}, "Si_O_Si_bridges": 45, "oxygens_on_one_Si": 7, "O_O_bonds": 0}, "structure_from_the_learned_potentials": {"cell_angstrom": [10.5, 10.5, 30.0], "elements": "Si O O Si O O O O O O O O O O Si O O O O Si O Si O Si O O O Si O O Si O Si Si O O O O O Si O O Si Si Si Si Si O O O O O O Si Si O O O Si Si Si Si O O O O O O Si Si O O O O O Hf O O Hf Hf O O O Hf Hf O Hf O Hf O O Hf O O O O O O O O O O Hf Hf O Hf O Hf Hf Hf O O Hf O O O O O O O O Hf O O O O O O Hf O O Hf O Hf Hf O Hf O Hf Hf Hf O O O Sc Sc O W O O W O O O O O O O O Sc O O O W W O O O O Sc", "tags": "01100000110010110111111101010010011001101110101111100110110000110000011012222112121222122211122222122121112111112111221112112121122211112221212211111111111111111111111111", "positions_angstrom": [[5.218, 5.362, 8.122], [0.246, 6.672, 12.463], [9.038, 3.395, 9.495], [4.324, 3.213, 6.234], [1.137, 1.319, 6.049], [6.629, 0.207, 6.252], [0.399, 10.289, 8.203], [4.559, 6.758, 7.563], [3.141, 3.006, 10.168], [2.368, 1.902, 12.476], [2.836, 3.386, 5.592], [2.194, 7.564, 6.779], [0.526, 8.107, 10.246], [7.838, 1.337, 8.369], [1.656, 3.226, 9.498], [9.38, 5.978, 10.224], [4.456, 1.588, 6.362], [8.997, 9.561, 9.61], [7.245, 5.465, 12.014], [9.694, 0.575, 13.572], [5.576, 5.752, 9.685], [4.262, 9.943, 9.503], [3.323, 0.393, 10.404], [5.913, 3.147, 11.742], [0.028, 6.51, 5.631], [6.774, 2.943, 13.117], [10.154, 7.907, 7.784], [9.954, 7.19, 11.152], [5.563, 3.87, 5.357], [4.366, 4.037, 7.656], [0.914, 2.637, 12.21], [4.326, 9.26, 6.411], [7.028, 4.199, 6.059], [9.799, 4.81, 9.218], [8.679, 8.088, 11.518], [3.38, 8.829, 8.775], [7.637, 2.713, 6.267], [5.295, 9.135, 10.407], [4.915, 1.82, 11.876], [1.472, 2.885, 6.328], [5.39, 7.225, 12.057], [8.324, 1.052, 10.934], [5.768, 8.845, 11.882], [0.607, 7.782, 6.461], [0.304, 5.419, 13.51], [0.201, 0.11, 6.582], [8.633, 9.796, 11.198], [4.955, 4.468, 11.787], [0.187, 10.436, 14.744], [8.236, 0.709, 14.229], [7.116, 9.764, 12.016], [1.792, 2.91, 7.92], [9.182, 0.542, 6.271], [5.848, 5.77, 11.301], [8.019, 2.138, 9.778], [9.522, 5.233, 7.68], [6.668, 2.937, 10.326], [0.751, 2.37, 10.59], [10.381, 8.952, 9.016], [7.81, 1.194, 6.767], [5.103, 0.162, 6.804], [3.623, 8.076, 7.35], [0.919, 4.663, 9.467], [9.825, 10.106, 12.31], [5.194, 0.178, 8.411], [0.514, 9.245, 5.747], [6.644, 5.122, 7.354], [0.252, 3.848, 5.855], [9.777, 5.136, 6.093], [3.4, 1.782, 11.231], [0.906, 4.193, 12.589], [8.309, 4.967, 5.372], [8.611, 4.717, 18.869], [5.41, 8.445, 22.818], [5.412, 5.726, 22.634], [1.914, 6.981, 24.215], [1.913, 5.727, 22.634], [5.536, 2.145, 19.878], [6.987, 3.391, 19.316], [5.408, 1.725, 24.207], [7.204, 10.146, 20.98], [3.658, 0.432, 24.572], [3.606, 6.994, 20.406], [7.159, 9.563, 23.104], [0.161, 4.318, 23.121], [1.908, 3.2, 22.825], [1.917, 0.457, 20.399], [7.157, 2.872, 24.641], [8.907, 1.725, 24.209], [8.91, 3.204, 22.828], [9.239, 7.241, 18.84], [1.752, 6.124, 16.587], [1.748, 4.335, 19.19], [7.159, 8.127, 24.637], [1.904, 0.477, 22.62], [8.914, 5.731, 22.64], [8.907, 0.478, 22.621], [1.912, 8.447, 22.817], [6.167, 9.145, 18.868], [0.158, 2.872, 24.643], [5.408, 0.474, 22.619], [8.133, 7.903, 16.636], [3.66, 4.315, 23.114], [3.614, 3.57, 18.97], [7.223, 4.424, 21.014], [1.899, 5.882, 20.492], [3.662, 8.129, 24.636], [8.807, 5.997, 20.56], [4.522, 7.704, 14.342], [8.649, 5.934, 17.191], [3.24, 4.918, 17.333], [4.82, 0.492, 17.99], [5.411, 6.979, 24.216], [8.413, 1.928, 19.462], [3.691, 4.476, 20.885], [10.487, 4.648, 20.965], [7.157, 0.431, 24.576], [3.664, 5.684, 24.588], [10.333, 2.257, 17.58], [10.431, 5.385, 16.902], [7.159, 10.482, 16.838], [3.661, 9.564, 23.1], [5.388, 1.157, 15.095], [9.31, 5.15, 14.102], [7.161, 5.684, 24.594], [1.534, 9.572, 18.945], [8.911, 8.45, 22.826], [0.162, 9.636, 20.986], [9.064, 0.429, 20.569], [5.411, 3.199, 22.822], [0.168, 5.684, 24.597], [1.907, 1.725, 24.208], [4.76, 3.06, 17.051], [5.426, 0.149, 20.166], [5.311, 6.066, 20.56], [2.822, 1.816, 19.357], [0.162, 9.565, 23.102], [0.156, 0.43, 24.577], [8.913, 6.982, 24.222], [5.106, 5.451, 16.562], [7.16, 4.318, 23.119], [3.7, 10.006, 20.922], [3.658, 2.873, 24.637], [0.165, 8.128, 24.636], [6.474, 0.828, 13.418], [8.896, 1.087, 17.52], [1.372, 7.039, 18.698], [5.678, 1.492, 16.813], [7.218, 2.418, 17.336], [3.636, 6.913, 15.939], [0.203, 8.368, 19.37], [7.197, 4.961, 16.2], [7.067, 6.975, 20.595], [5.06, 9.438, 13.203], [0.994, 8.111, 16.31], [5.545, 5.955, 14.557], [9.426, 9.864, 18.818], [5.868, 6.961, 17.579], [5.496, 8.791, 15.724], [0.013, 3.266, 19.256], [1.399, 5.714, 14.675], [2.604, 8.524, 13.976], [0.19, 7.216, 20.868], [1.622, 9.376, 15.218], [6.59, 8.674, 17.168], [0.263, 1.675, 20.516], [2.687, 10.363, 16.099], [10.299, 2.012, 13.177], [5.466, 4.765, 18.893], [7.394, 4.851, 13.924]]}, "structure_after_r2SCAN": {"cell_angstrom": [10.5, 10.5, 30.0], "elements": "Si O O Si O O O O O O O O O O Si O O O O Si O Si O Si O O O Si O O Si O Si Si O O O O O Si O O Si Si Si Si Si O O O O O O Si Si O O O Si Si Si Si O O O O O O Si Si O O O O O Hf O O Hf Hf O O O Hf Hf O Hf O Hf O O Hf O O O O O O O O O O Hf Hf O Hf O Hf Hf Hf O O Hf O O O O O O O O Hf O O O O O O Hf O O Hf O Hf Hf O Hf O Hf Hf Hf O O O Sc Sc O W O O W O O O O O O O O Sc O O O W W O O O O Sc", "tags": "01100000110010110111111101010010011001101110101111100110110000110000011012222112121222122211122222122121112111112111221112112121122211112221212211111111111111111111111111", "positions_angstrom": [[5.218, 5.362, 8.122], [0.27, 6.635, 12.448], [9.112, 3.357, 9.499], [4.324, 3.213, 6.234], [1.137, 1.319, 6.049], [6.629, 0.207, 6.252], [0.399, 10.289, 8.203], [4.559, 6.758, 7.563], [3.196, 2.974, 10.133], [2.488, 1.967, 12.471], [2.836, 3.386, 5.592], [2.194, 7.564, 6.779], [0.548, 8.118, 10.241], [7.838, 1.337, 8.369], [1.693, 3.189, 9.5], [9.433, 5.966, 10.191], [4.456, 1.588, 6.362], [8.971, 9.521, 9.575], [7.396, 5.316, 11.894], [9.85, 0.399, 13.547], [5.607, 5.71, 9.669], [4.291, 9.913, 9.501], [3.373, 0.349, 10.44], [5.996, 3.1, 11.699], [0.028, 6.51, 5.631], [6.9, 2.859, 13.041], [10.154, 7.907, 7.784], [9.999, 7.161, 11.128], [5.563, 3.87, 5.357], [4.366, 4.037, 7.656], [0.978, 2.56, 12.205], [4.326, 9.26, 6.411], [7.028, 4.199, 6.059], [9.845, 4.782, 9.204], [8.717, 8.041, 11.509], [3.38, 8.829, 8.775], [7.637, 2.713, 6.267], [5.329, 9.039, 10.341], [5.005, 1.782, 11.821], [1.472, 2.885, 6.328], [5.558, 7.117, 11.995], [8.344, 1.031, 10.943], [5.814, 8.753, 11.808], [0.607, 7.782, 6.461], [0.437, 5.393, 13.486], [0.201, 0.11, 6.582], [8.673, 9.747, 11.162], [5.053, 4.42, 11.782], [0.243, 10.112, 14.708], [8.39, 0.587, 14.178], [7.152, 9.694, 11.928], [1.792, 2.91, 7.92], [9.182, 0.542, 6.271], [5.979, 5.675, 11.248], [8.07, 2.118, 9.766], [9.522, 5.233, 7.68], [6.72, 2.926, 10.271], [0.818, 2.287, 10.587], [10.381, 8.952, 9.016], [7.81, 1.194, 6.767], [5.103, 0.162, 6.804], [3.623, 8.076, 7.35], [0.958, 4.629, 9.495], [9.921, 10.044, 12.205], [5.194, 0.178, 8.411], [0.514, 9.245, 5.747], [6.644, 5.122, 7.354], [0.252, 3.848, 5.855], [9.777, 5.136, 6.093], [3.48, 1.768, 11.207], [0.745, 4.115, 12.518], [8.309, 4.967, 5.372], [9.018, 4.276, 18.379], [5.855, 7.984, 22.393], [5.856, 5.265, 22.208], [2.358, 6.519, 23.79], [2.357, 5.266, 22.208], [6.034, 1.691, 19.459], [7.442, 2.961, 18.83], [5.853, 1.264, 23.782], [7.664, 9.759, 20.594], [4.103, -0.029, 24.146], [4.06, 6.524, 20.05], [7.604, 9.102, 22.679], [0.605, 3.857, 22.696], [2.352, 2.739, 22.4], [2.358, -0.036, 20.009], [7.602, 2.411, 24.216], [9.352, 1.264, 23.784], [9.355, 2.742, 22.403], [9.769, 6.722, 18.318], [2.153, 5.69, 16.43], [2.214, 3.815, 18.858], [7.604, 7.666, 24.212], [2.348, 0.016, 22.195], [9.359, 5.27, 22.214], [9.352, 0.017, 22.195], [2.357, 7.986, 22.392], [6.638, 8.685, 18.655], [0.602, 2.411, 24.217], [5.853, 0.013, 22.194], [8.38, 7.379, 16.297], [4.105, 3.854, 22.688], [4.069, 3.067, 18.64], [7.673, 3.965, 20.568], [2.362, 5.406, 20.098], [4.106, 7.668, 24.211], [9.258, 5.516, 20.102], [4.7, 7.454, 14.188], [9.197, 5.44, 16.625], [3.629, 4.4, 16.944], [5.169, -0.073, 17.708], [5.856, 6.518, 23.791], [8.893, 1.521, 19.013], [4.17, 4.02, 20.508], [10.9, 4.184, 20.529], [7.602, -0.031, 24.151], [4.108, 5.222, 24.163], [10.777, 1.76, 17.117], [10.972, 4.687, 16.692], [7.497, 10.024, 16.609], [4.106, 9.102, 22.675], [5.582, 0.742, 14.88], [9.516, 5.25, 14.355], [7.606, 5.223, 24.169], [2.019, 9.056, 18.559], [9.356, 7.989, 22.401], [0.572, 9.168, 20.552], [9.507, 0.006, 20.117], [5.855, 2.738, 22.397], [0.613, 5.223, 24.172], [2.352, 1.264, 23.783], [5.15, 2.526, 16.85], [5.845, -0.288, 19.84], [5.787, 5.629, 20.137], [3.357, 1.306, 19.074], [0.607, 9.104, 22.677], [0.6, -0.031, 24.152], [9.358, 6.521, 23.797], [5.439, 5.104, 16.34], [7.604, 3.856, 22.694], [4.127, 9.5, 20.551], [4.103, 2.412, 24.212], [0.61, 7.667, 24.21], [6.663, 0.753, 13.242], [9.31, 0.653, 16.996], [1.884, 6.527, 18.358], [6.047, 0.966, 16.574], [7.629, 1.961, 16.896], [3.927, 6.596, 15.786], [0.63, 7.926, 18.927], [7.466, 4.574, 15.952], [7.555, 6.529, 20.19], [5.071, 9.28, 13.111], [1.098, 7.735, 16.257], [5.818, 5.712, 14.352], [9.872, 9.39, 18.38], [6.041, 6.619, 17.435], [5.811, 8.417, 15.498], [0.418, 2.825, 18.762], [1.687, 5.608, 14.46], [2.721, 8.242, 13.924], [0.607, 6.774, 20.43], [1.706, 9.027, 15.165], [6.918, 8.205, 16.938], [0.727, 1.204, 20.031], [2.762, 10.009, 16.051], [10.505, 1.832, 13.247], [5.884, 4.33, 18.488], [7.571, 4.726, 13.82]]}, "run_times": ["melt and quench of 2 cells with the learned potential PET-MAD, 64 runs (170 atoms): 4,254 to 5,451 s each on 4 vCPUs (AMD EPYC).", "r²SCAN relaxation, 128 runs (170 atoms): 150 to 1,060 s each on 16 vCPUs (AMD EPYC, Intel Xeon).", "HSE06 single point, 4 runs (170 atoms): 448 to 1,343 s each on 16 vCPUs (AMD EPYC, Intel Xeon)."]}